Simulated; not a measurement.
{"formula": "CeNi(PO4)2", "space_group": "P-3m1", "property": "Bader charges", "method": {"name": "r²SCAN+U (U = 1 eV on Ce and 2.4 eV on Ni), with Bader's analysis of the density", "program": "our DFT code", "known_error": "In our tests on over 100 crystals, our DFT code's and VASP's mean charges of an element differed by 0.01 e in the median, and by about 0.3 e at most, in perchlorates, where our DFT code's match a calculation with all the electrons."}, "notes": ["A Bader charge is not an oxidation state: in a salt it's usually smaller, and in an alloy it also counts how the atoms share the space.", "Our own script averages the atoms' charges, and gives any maximum of the density on a bond between two like atoms of a non-metal or metalloid to those atoms.", "The remaining notes are on the crystal's structure and ground state.", "In our tests on oxides of divalent Mn or Ni, the gap in r²SCAN with a U was mostly too narrow, by up to 1.8 eV.", "r²SCAN+U can choose the wrong magnetic order, or give one to a crystal that really has none."], "structure": {"cell": {"a": 5.09, "c": 6.542}, "sites": [["Ce", "1a", 0, 0, 0], ["Ni", "1b", 0, 0, 0.5], ["P", "2d", "1/3", "2/3", 0.216], ["O", "2d", "1/3", "2/3", 0.9822], ["O", "6i", 0.1679, 0.8321, 0.2875]], "relaxed_in": "r²SCAN+U (U = 1 eV on Ce and 2.4 eV on Ni)", "starting_structure": "a calculated one from the Alexandria database"}, "values": {"mean_charges_e": {"Ce": 2.51, "Ni": 1.49, "P": 3.9, "O": -1.47}, "mean_basin_volumes_Å3": {"Ce": 15.7, "Ni": 9.0, "P": 2.7, "O": 14.3}}, "ground_state": {"method": "r²SCAN+U", "program": "our DFT code", "energy_above_hull_meV_per_atom": 50, "magnetic_order": "antiferromagnetic"}, "run_times": {"this_property": ["Our DFT code, r²SCAN+U single point with Bader charges (24 atoms, 144 k-points, spin-polarised): 42 s on 16 vCPUs (Intel Xeon)."]}}